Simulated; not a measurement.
{"formula": "Sb2TeS2", "space_group": "C2/m", "property": "phonon spectrum", "method": {"name": "harmonic phonons by finite displacements in r²SCAN+rVV10", "program": "Our DFT code for the forces and phonopy 4.13 for the interpolation, with our own scripts for the force constants and sums", "known_error": "In our tests of r²SCAN, 11 of 136 crystals with a measured structure had an imaginary mode, and in 7 crystals whose lowest mode was at 20i to 73i cm⁻¹, VASP's lay within 9 cm⁻¹ of it."}, "notes": ["The force constants are from frozen waves at 6 distinct wavevectors, on a superlattice that is at least 7 Å across. One further wave was calculated apart, and the interpolation doesn't use it.", "The LO–TO splitting is from Born charges and ε∞ found by perturbation theory in our DFT code with r²SCAN.", "The optical frequencies at Γ are without the shift of the longitudinal modes.", "The dispersion's lines are in the reciprocal axes of the conventional cell, and run from Γ up to the wave that doubles the primitive cell. A point with * is interpolated, which is least sure for the lowest branches, and can make a real mode imaginary. At ζ = 0 the longitudinal modes have their shift for that direction. On a superlattice under 10 Å across, a low mode with * can be off by half or more, as one was in our test of HfVGe. Here the interpolation may well make the lowest modes too soft.", "Wavevectors q are in the reciprocal axes of the conventional cell.", "The values leave out spin–orbit coupling.", "The remaining notes are on the crystal's structure and ground state.", "Without spin–orbit coupling, a narrow gap in r²SCAN+rVV10 of a compound of Sb, Te, Hg or Tl can be too wide as well as too narrow.", "With spin–orbit coupling a gap in r²SCAN+rVV10 is usually too narrow, so it needn't be nearer the real one than the gap without."], "caution": "Some of these results are doubtful; see the notes after them.", "values": {"has_imaginary_modes": null, "highest_frequency_cm-1": 322, "optical_frequencies_at_gamma_cm-1": [38, 47, 49, 50, 52, 55, 73, 74, 84, 90, 102, 106, 112, 115, 129, 156, 177, 179, 179, 201, 202, 225, 250, 280, 286, 303, 308], "highest_longitudinal_frequency_at_gamma_cm-1": 321, "frequencies_at_zone_boundary_cm-1": {"q = (0, 0, 1/2)": [4, 15, 36, 41, 44, 46, 47, 49, 50, 75, 80, 85, 89, 97, 109, 116, 117, 133, 157, 177, 177, 179, 200, 204, 228, 251, 288, 293, 300, 320], "q = (1/2, 1/2, 1/2)": [4, 7, 57, 58, 65, 66, 76, 80, 83, 83, 93, 95, 110, 112, 119, 120, 126, 130, 173, 175, 191, 192, 202, 211, 234, 247, 248, 249, 292, 295], "q = (1/2, 1/2, 0)": [6, 7, 57, 57, 72, 75, 78, 78, 81, 83, 97, 98, 109, 112, 115, 117, 127, 130, 173, 175, 189, 192, 200, 208, 233, 247, 248, 249, 294, 298], "q = (1, 0, 0)": [17, 18, 30, 38, 39, 49, 52, 52, 57, 71, 74, 83, 89, 97, 106, 110, 117, 140, 153, 177, 182, 182, 197, 205, 234, 246, 277, 290, 302, 310], "q = (1, 0, 1/2)": [18, 18, 30, 40, 42, 43, 48, 48, 62, 74, 80, 84, 89, 89, 105, 114, 119, 146, 153, 177, 179, 181, 196, 207, 235, 248, 281, 296, 304, 320]}, "dispersion_cm-1": {"(ζ, 0, 0)": {"ζ = 0": [0, 0, 0, 38, 47, 50, 50, 52, 55, 73, 74, 85, 90, 102, 106, 113, 115, 137, 156, 177, 179, 182, 201, 202, 229, 250, 280, 288, 303, 309], "ζ = 1/2*": [11, 12, 20, 38, 44, 47, 52, 54, 55, 72, 74, 84, 90, 100, 106, 111, 116, 139, 155, 177, 180, 182, 199, 204, 231, 248, 279, 289, 303, 309], "ζ = 1": [17, 18, 30, 38, 39, 49, 52, 52, 57, 71, 74, 83, 89, 97, 106, 110, 117, 140, 153, 177, 182, 182, 197, 205, 234, 246, 277, 290, 302, 310]}, "(0, ζ, 0)": {"ζ = 0": [0, 0, 0, 38, 49, 49, 50, 52, 55, 74, 84, 90, 102, 104, 106, 112, 115, 129, 177, 179, 179, 179, 202, 225, 250, 267, 280, 286, 303, 308], "ζ = 1/2*": [5, 7, 57, 57, 72, 74, 77, 79, 80, 82, 97, 98, 109, 112, 115, 117, 127, 130, 172, 175, 188, 196, 197, 209, 233, 247, 248, 249, 294, 298], "ζ = 1": [17, 18, 30, 38, 39, 49, 52, 52, 57, 71, 74, 83, 89, 97, 106, 110, 117, 140, 153, 177, 182, 182, 197, 205, 234, 246, 277, 290, 302, 310]}, "(0, 0, ζ)": {"ζ = 0": [0, 0, 0, 38, 47, 49, 50, 52, 55, 73, 74, 89, 90, 102, 106, 115, 121, 133, 156, 177, 179, 179, 201, 202, 228, 250, 280, 293, 303, 320], "ζ = 1/4*": [14, 14, 19, 37, 46, 46, 48, 51, 53, 74, 77, 88, 89, 100, 107, 114, 121, 133, 157, 177, 178, 179, 196, 207, 228, 251, 283, 294, 300, 321], "ζ = 1/2": [4, 15, 36, 41, 44, 46, 47, 49, 50, 75, 80, 85, 89, 97, 109, 116, 117, 133, 157, 177, 177, 179, 200, 204, 228, 251, 288, 293, 300, 320]}}, "density_of_states": {"bin_width_cm-1": 20, "percent_of_modes": [3, 5, 9, 12, 11, 15, 5, 0, 8, 6, 5, 4, 6, 3, 6, 2, 0], "percent_imaginary": 1.5}, "mean_frequency_cm-1": null, "zero_point_energy_meV_per_atom": null, "vibrational_entropy_J_per_K_mol_atoms": null, "isochoric_heat_capacity_J_per_K_mol_atoms": null}, "structure": {"cell": {"a": 20.383, "b": 3.92, "c": 8.833, "beta": 121.27}, "sites": [["Sb", "4i", 0.1386, 0, 0.3839], ["Sb", "4i", 0.3423, 0, 0.1831], ["Te", "4i", 0.2728, 0, 0.7183], ["S", "4i", 0.0875, 0, 0.8503], ["S", "4i", 0.4202, 0, 0.5122]], "relaxed_in": "r²SCAN+rVV10", "starting_structure": "a calculated one from the Alexandria database"}, "ground_state": {"method": "r²SCAN+rVV10", "program": "our DFT code", "energy_above_hull_meV_per_atom": 115, "magnetic_order": "none"}, "notes_on_the_results": {"notes": ["It isn't settled whether any mode is imaginary. Although no mode is imaginary at the wavevectors that were calculated, the interpolation makes 1.5% of the modes between them imaginary, down to 19i cm⁻¹. Calculated directly at q = (1, 1/3, 0), where it gave 18i, the lowest mode is 35 cm⁻¹. At its other dips, calculated directly, the lowest mode is 34 cm⁻¹ at q = (1, 1/3, −1/2).", "The zone's boundary is listed only where a wave doubles the cell. The softest mode there has 46% of its kinetic energy on Sb, 39% on Te and 15% on S, and moves the atoms mostly along b. Te moves furthest.", "The sums over the modes don't count as values, since they need every mode to be real, which is in doubt. With every imaginary mode, which is 1.5% of all, taken as a real one of the same size, the sums over the zone give a mean frequency of 139 cm⁻¹, a zero-point energy of 25.9 meV per atom, and at 298 K an entropy of 41.6 and a heat capacity of 23.7 J/(K·mol of atoms). The lowest gap in the spectrum runs from 146 to 153 cm⁻¹.", "The remaining notes are on the crystal's structure and ground state.", "The crystal's relaxation moved far from the starting structure.", "Another structure of this formula, one built by analogy with a form of Sb₂TeSe₂, in space group R3m, whose strongest bonds, judged by their lengths, form layers, lies 72 meV per atom below the crystal."]}, "run_times": {"this_property": ["Our DFT code, r²SCAN+rVV10 single point, 109 runs: from 10 s (10 atoms, 192 k-points) to 2.1 min (30 atoms, 60 k-points) on 16 vCPUs, summing to 83 min.", "Our DFT code, r²SCAN DFPT permittivity and Born charges with their ground state (10 atoms, 160 k-points, 480-point k-mesh for the density and further k-points of its own for the field's response): 4.8 min on 16 vCPUs (AMD EPYC).", "phonopy, phonon spectrum and thermal properties from given force constants (10 atoms): 4 s on 4 vCPUs (AMD EPYC).", "phonopy, phonon density of states from given force constants (10 atoms): 2 s on 4 vCPUs (AMD EPYC).", "phonopy, phonon dispersion from given force constants (10 atoms): 2 s on 4 vCPUs (AMD EPYC).", "Together these used 23 vCPU-hours."]}}